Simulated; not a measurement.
{"formula": "Pt2PdSi", "space_group": "Cmcm", "property": "optical response and colour of a metal", "method": {"name": "r²SCAN", "program": "dft", "known_error": "In our tests on 21 metals, its reflectance near 633 nm missed the measured one by 4 percentage points in the median, but by 19 to 28 in copper, TiN and AuAl₂, and in an earlier test by 38 in VN."}, "notes": ["The spectrum is that of independent particles, without local fields or spin–orbit coupling. The free electrons' damping isn't calculated, but taken as 0.1 eV. The transitions between bands are smeared by 0.1 eV, and their lifetimes, which would smooth peaks and dips, are left out.", "A reflectance is a flat surface's at normal incidence, and the colour is that of its mirror reflection in daylight. They and ε are means over polarisations. The film is free-standing and has that mean ε, and the sunlight is AM1.5G. The sphere is far smaller than the wavelength, and a value for a range is a mean over photon energy.", "The lowest plasmon is taken as the first energy at which ε₁ rises through zero with an ε₂ under 2, or under 5 if that zero is sharp. The strongest peak of energy loss can lie far higher. Over 8 eV ε₁ often grazes zero, so the plasmon can be many eV wide, and another zero could have counted. Its energy hasn't been tested against measurement."], "values": {"unscreened_plasma_energy_of_free_electrons_eV": 5.3, "least_unscreened_plasma_energy_over_polarisations_eV": 4.93, "polarisation_of_plasmon_and_onset": "along b", "lowest_plasmon_eV": 18.64, "interband_onset_eV": null, "reflectance_percent": {"450 nm": 51, "550 nm": 54, "633 nm": 58, "650 nm": 58}, "permittivity_at_633_nm": {"ε1": -3.6, "ε2": 18}, "interband_ε2": {"0.5 eV": 47, "0.75 eV": 39, "1 eV": 29, "1.25 eV": 23, "1.5 eV": 20, "2 eV": 17, "3 eV": 11, "5 eV": 7.4}, "plasmonic_quality_−ε1/ε2_at_633_nm": 0.2, "colour_CIELAB": {"L*": 78, "a*": 2, "b*": 3, "C*": 4}, "sunlight_absorbed_by_an_opaque_piece_percent": 39, "daylight_through_a_10_nm_film_percent": 27, "width_of_hyperbolic_range_eV": 0.0, "absorption_of_a_small_sphere_in_water_um2_per_um3": {"400 to 700 nm": 18, "700 to 1350 nm": 5.5}, "mean_interband_ε2_from_800_to_2500_nm": 31}, "structure": {"cell": {"a": 3.683, "b": 8.912, "c": 7.205}, "sites": [["Pt", "8f", 0, 0.1416, 0.0552], ["Pd", "4c", 0, 0.4402, 0.25], ["Si", "4c", 0, 0.7306, 0.25]], "relaxed_in": "r²SCAN", "starting_structure": "a calculated one from the Alexandria database"}, "ground_state": {"method": "r²SCAN", "program": "dft", "energy_above_hull_meV_per_atom": 29, "magnetic_order": "none"}, "notes_on_the_results": {"notes": ["The free electrons' plasma energy is 5.30 eV (4.9 along a, 5.5 along b and 5.4 along c). The plasmon is given for light polarised along b, where the crystal conducts best. That polarisation's ε₁ first rises through zero at 3.21 eV, but with an ε₂ of 9.1 that is too damped to count as a plasmon. The lowest zero that is sharp, or has little loss, is the plasmon at 18.64 eV.", "For light polarised along b, the ε₂ of the transitions between bands is already over 1 at 0.3 eV, the lowest energy that is looked at, so no onset is given. A clear window, in which it stays under 1 just above the plasmon, is looked for only where the plasmon lies under 5 eV.", "At 633 nm, by axis, ε is 2.0 + 20i along a, −8.4 + 13i along b and −4.3 + 21i along c. Depending on the polarisation, it reflects 52% along a, 63% along b and 59% along c, a contrast of 11 points.", "The absorption of a small sphere of it in water has no strong, clear peak between 0.5 and 5 eV, but rises to 52 μm² per μm³ by 5 eV. The sphere's plasmon needs ε₁ near −3.5 and a small ε₂.", "From 1.34 eV to 2.37 eV, ε₁ is negative for one polarisation and positive for another, and that is the widest of several such stretches. But to count as hyperbolic it has to be larger in size than ε₂ in both, and no such range is 0.05 eV wide. Within that stretch it comes nearest at 1.57 eV, where ε is 4.9 + 21i along a, −12 + 19i along b and −4.0 + 23i along c."]}, "run_times": {"this_property": ["r²SCAN single point with independent-particle optics (8 atoms, 540 k-points, 270-point k-mesh for the optics, 127 bands, k·p interpolation between the k-points): 80 s on 4 vCPUs (AMD EPYC)."]}}